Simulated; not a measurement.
{"formula": "YCo2In", "space_group": "Pmma", "property": "orbital make-up of the electronic states", "method": {"name": "r²SCAN, with Löwdin's projections of the states", "program": "our DFT code", "known_error": "In our tests on 61 crystals, our DFT code and VASP agreed within 0.05 eV on a centre and 1 point on a share nine times in ten, but another choice of orbitals often changes a share by 10 to 60% of itself, and typically moves a centre by 0.1 eV, or by 0.3 for an early metal's d and 0.7 for a metal's p."}, "notes": ["Our DFT code projects the states on free atoms' orbitals, made orthogonal by Löwdin's method, and our own script averages over energy, so counts and shares are approximate.", "A shell's centre is the mean energy of the middle 80% of its filled states, over all its element's atoms, and its marks are the means around their 10% and 90% points. Its count includes its share of the bonds, so a formally empty shell has one too.", "Energies are from the Fermi level, and states are counted down to −12 eV, or −17 for Y 4d, In 5s and In 5p. A shell may have gaps between its marks, so its centre is a mean and needn't be a level. Weight in a distant band can pull a mark far out, and the centre too.", "Densities of states are of both spins, and are converged to about 5%, except beside narrow peaks and in dips. Those at the Fermi level are averaged over about 0.1 eV, so beside a steep edge they take in its tail.", "The rest of the states lies in shells that aren't named, such as most elements' outer s, or in no orbital, as between the atoms. Most metals' empty p shells aren't projected on, so their neighbours' counts and shares take in part of that weight.", "The d shell of Y is wide enough to take in part of the neighbours' states, so its weight in the filled states and at the Fermi level can be too high.", "These states are calculated without spin–orbit coupling, which would split In 5p.", "The remaining notes are on the crystal's structure and ground state.", "r²SCAN puts the magnetic metals Cr, Fe and Co too low in energy beside many of their compounds, so one that has been made can seem unstable, most of all where that element is among its competing phases.", "r²SCAN can give a metal moments that are too large, or that the real one lacks, and can choose the wrong order."], "caution": "The crystal's structure or ground state is in some doubt; see the notes after the results.", "values": {"filled_shells": {"Y 4d": {"electrons_per_atom": 2.2, "centre_eV": -2.43, "lower_mark_eV": -5.8, "upper_mark_eV": -0.4}, "Co 3d": {"electrons_per_atom": 7.7, "centre_eV": -2.75, "lower_mark_eV": -4.4, "upper_mark_eV": -1.1}, "In 5s": {"electrons_per_atom": 1.2, "centre_eV": -6.22, "lower_mark_eV": -8.0, "upper_mark_eV": -2.8}, "In 5p": {"electrons_per_atom": 2.4, "centre_eV": -2.74, "lower_mark_eV": -6.0, "upper_mark_eV": -0.7}}, "states_at_the_fermi_level_per_eV_per_atom": 0.55, "mean_states_per_eV_per_atom_in_ranges_from_the_fermi_level": {"−1.5 to 0 eV": 0.68, "−0.3 to 0 eV": 0.52, "0 to 0.3 eV": 0.68, "0 to 1.5 eV": 0.9}, "shares_at_the_fermi_level_percent": {"Co 3d": 55, "Y 4d": 26, "In 5p": 11, "In 5s": 1, "the rest": 8}, "states_at_the_fermi_level_per_eV_per_atom_of_its_element": {"Y 4d": 0.58, "Co 3d": 0.6, "In 5s": 0.022, "In 5p": 0.23}}, "structure": {"cell": {"a": 4.981, "b": 4.001, "c": 7.289}, "sites": [["Y", "2e", 0.25, 0, 0.2918], ["Co", "2b", 0, 0.5, 0], ["Co", "2e", 0.25, 0, 0.9178], ["In", "2f", 0.25, 0.5, 0.6495]], "relaxed_in": "r²SCAN", "starting_structure": "a calculated one from the Materials Project"}, "ground_state": {"method": "r²SCAN", "program": "our DFT code", "energy_above_hull_meV_per_atom": 21, "magnetic_order": "antiferromagnetic", "kind_of_order_is_decided_in_this_method": false}, "notes_on_the_results": {"notes": ["Within 1.5 eV of the Fermi level the density of states, per eV and atom and averaged over about 0.1 eV, is highest (1.09) at +0.45 eV. Within 1.5 eV of the Fermi level it is lowest (0.51) at −0.15 eV.", "The remaining notes are on the crystal's structure and ground state.", "The magnetic order is undecided, since the lowest states are too close to rank with confidence."]}, "run_times": {"this_property": ["Our DFT code, r²SCAN single point with density of states (16 atoms, 189 k-points, 1,040-point k-mesh for the density of states, spin-polarised): 2.7 min on 16 vCPUs (Intel Xeon)."]}}